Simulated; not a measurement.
{"formula": "BaC2", "space_group": "I4/mmm", "property": "Seebeck coefficient against doping and temperature", "of": {"carriers": "holes"}, "method": {"name": "Boltzmann equation at a constant relaxation time, on r²SCAN's bands with spin–orbit coupling", "program": "The DFT code and BoltzTraP2 26.3.1", "known_error": "In our only tests with gaps over 1 eV in r²SCAN, on three oxides and TiCoSb, whose gaps reach 2.2 eV, it fell short of all 14 measured coefficients, typically by a third."}, "notes": ["BoltzTraP2 interpolated the bands from 527 k-points that symmetry leaves distinct, and misses further points near the edges by about 1 meV.", "Each mass is that of one parabolic band with as many holes and the same conductivity or Seebeck coefficient.", "While one sign of carrier conducts, the coefficient depends on how the relaxation time changes with energy, and not on its length. The second set of values has scattering in proportion to the density of states, which in doped crystals missed measurements by more, nearly always falling short, and sometimes had the wrong sign.", "Doping only moves the Fermi level in the static crystal's bands, which is crude at 10²¹ per cm³. Phonon drag and polarons are left out, and whether the crystal can be so doped or so heated isn't calculated.", "The remaining notes are on the crystal's structure and ground state.", "A real form can lie above another if it is made at high pressure or temperature. DFT can also misrank two forms, as r²SCAN puts rutile above anatase, and hcp Co above bcc.", "The gap in r²SCAN is typically 20 to 30% too narrow, by our tests."], "caution": "Some of these results are doubtful; see the notes after them.", "structure": {"cell": {"a": 4.378, "c": 7.243}, "sites": [["Ba", "2a", 0, 0, 0], ["C", "4e", 0, 0, 0.4134]], "relaxed_in": "r²SCAN", "starting_structure": "a calculated one from the Materials Project"}, "values": {"net_doping_per_cm3": [1e+18, 1e+19, 1e+20, 1e+21], "seebeck_coefficient_microvolt_per_K": {"300 K": [826, 628, 429, 227], "600 K": [856, 658, 459, 258], "900 K": [871, 673, 474, 273]}, "seebeck_coefficient_with_scattering_by_density_of_states_microvolt_per_K": {"300 K": [858, 660, 461, 260], "600 K": [886, 688, 489, 288], "900 K": [898, 701, 502, 301]}, "seebeck_coefficient_by_axis_microvolt_per_K": {"a": {"300 K": [819, 621, 422, 222], "600 K": [862, 664, 465, 265], "900 K": [887, 689, 490, 291]}, "c": {"300 K": [826, 628, 429, 227], "600 K": [856, 657, 459, 257], "900 K": [870, 672, 473, 272]}}, "conductivity_over_relaxation_time_1e18_per_ohm_m_s": {"300 K": [0.018, 0.18, 1.8, 18], "600 K": [0.017, 0.17, 1.7, 17], "900 K": [0.016, 0.16, 1.6, 16]}, "conductivity_over_relaxation_time_by_axis_1e18_per_ohm_m_s": {"a": {"300 K": [0.0016, 0.016, 0.16, 1.6], "600 K": [0.0015, 0.015, 0.15, 1.5], "900 K": [0.0015, 0.015, 0.15, 1.5]}, "c": {"300 K": [0.052, 0.52, 5.2, 52], "600 K": [0.049, 0.49, 4.9, 48], "900 K": [0.045, 0.45, 4.5, 45]}}, "fermi_level_below_the_valence_band_top_eV": {"300 K": [-0.2, -0.14, -0.08, -0.02], "600 K": [-0.43, -0.31, -0.19, -0.07], "900 K": [-0.67, -0.49, -0.31, -0.12]}, "conductivity_mass_in_electron_masses": {"300 K": [1.5, 1.5, 1.5, 1.5], "600 K": [1.6, 1.6, 1.6, 1.6], "900 K": [1.7, 1.7, 1.7, 1.8]}, "seebeck_mass_in_electron_masses": {"300 K": [13, 13, 13, 12], "600 K": [8.3, 8.3, 8.2, 7.8], "900 K": [6.2, 6.2, 6.2, 5.9]}, "highest_power_factor_over_relaxation_time_1e10_W_per_m_K2_s": {"300 K": 94, "600 K": 110, "900 K": 120}, "doping_at_that_power_factor_per_cm3": {"300 K": 1e+21, "600 K": 1e+21, "900 K": 1e+21}, "seebeck_coefficient_at_that_power_factor_microvolt_per_K": {"300 K": 227, "600 K": 258, "900 K": 273}, "gap_of_these_bands_eV": 1.94}, "ground_state": {"method": "r²SCAN", "program": "dft", "energy_above_hull_meV_per_atom": 51, "magnetic_order": "none"}, "notes_on_the_results": {"notes": ["The bands have a gap of 1.94 eV, against a gap of 1.94 eV without spin–orbit coupling.", "Within 0.3 eV of their top, the valence bands have maxima at the zone-boundary point k = (0.5, 0, 0.5) (one valley). Here k is in the reciprocal axes of the conventional cell. Valleys with a barrier of under 15 meV between them count as one.", "The values without an axis are for grains of all orientations side by side. It can conduct under 5% as well in the plane of a and b as it does at best, so the coefficient there is of little use.", "The highest power factor is sought among the dopings of 10¹⁷ to 10²¹ per cm³ that give the coefficient the carriers' own sign, and leave the Fermi level within 0.5 eV of the gap. At 300, 600 and 900 K it is still rising at one of those limits.", "The remaining notes are on the crystal's structure and ground state.", "Another structure of this formula, one from the Materials Project in space group C2/c, lies 6 meV per atom below the crystal."]}, "run_times": {"this_property": ["r²SCAN+SOC single point with band energies (3 atoms, 128 k-points, bands at 66 k-points): 5 s on 4 vCPUs (AMD EPYC).", "r²SCAN+SOC single point with band energies, 2 runs (3 atoms, 128 k-points): 12 s (bands at 239 k-points) and 12 s (bands at 262 k-points) on 16 vCPUs (Intel Xeon).", "BoltzTraP2, band interpolation and Boltzmann transport (3 atoms, 4 bands, 527 irreducible k-points): 9 s on 4 vCPUs (Intel Xeon).", "BoltzTraP2, band interpolation and search for valleys (3 atoms, 4 bands, 527 irreducible k-points): 7 s on 4 vCPUs (Intel Xeon).", "Together these used 7.8 vCPU-minutes."]}}